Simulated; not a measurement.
{"formula": "In2HfF6", "space_group": "P-3m1", "property": "lattice thermal conductivity", "of": {"temperature_K": 300}, "method": {"name": "harmonic phonons by finite displacements in r²SCAN+rVV10", "program": "Our DFT code for the forces and phonopy 4.13 for the interpolation, with our own scripts for the force constants and sums", "known_error": "In our tests of r²SCAN, 11 of 136 crystals with a measured structure had an imaginary mode, and in 7 crystals whose lowest mode was at 20i to 73i cm⁻¹, VASP's lay within 9 cm⁻¹ of it."}, "notes": ["The values leave out spin–orbit coupling."], "caution": "Some of these results are doubtful; see the notes after them.", "values": {"conductivity_W_per_m_K": null}, "structure": {"cell": {"a": 5.722, "c": 6.369}, "sites": [["In", "2d", "1/3", "2/3", 0.4284], ["Hf", "1a", 0, 0, 0], ["F", "6i", 0.1637, 0.8363, 0.1833]], "relaxed_in": "r²SCAN+rVV10", "starting_structure": "a calculated one, made by putting other elements into a structure from the Materials Project or the Crystallography Open Database and relaxing it with the learned potential PET-OMat"}, "ground_state": {"method": "r²SCAN+rVV10", "program": "our DFT code", "energy_above_hull_meV_per_atom": 66, "magnetic_order": "none"}, "notes_on_the_results": {"notes": ["No conductivity was calculated, since the Boltzmann equation needs every phonon to be real.", "There are imaginary modes at 3 of the 4 wavevectors that were calculated. The lowest calculated mode is 24i cm⁻¹ at A. It has 94% of its kinetic energy on F. F moves furthest. So the crystal would probably distort at 0 K, unless zero-point motion prevents it. Heat can make such a structure stable, which harmonic phonons can't show.", "The remaining notes are on the crystal's structure and ground state.", "At its size, the gap in r²SCAN+rVV10 is typically 20 to 40% too narrow, by our tests, and can be under half the real one."]}, "run_times": {"this_property": ["Our DFT code, r²SCAN+rVV10 single point (9 atoms, 144 k-points): 10 s on 4 vCPUs (AMD EPYC).", "Our DFT code, r²SCAN+rVV10 single point, 31 runs: from 5 s (9 atoms, 144 k-points) to 18 s (18 atoms, 72 k-points) on 16 vCPUs (AMD EPYC), summing to 6.8 min.", "Our DFT code, r²SCAN DFPT permittivity and Born charges with their ground state (9 atoms, 5×5×5 k-mesh, further k-points of its own for the field's response): 26 s on 16 vCPUs (AMD EPYC).", "phonopy, phonon spectrum and thermal properties from given force constants (9 atoms): 3 s on 4 vCPUs (AMD EPYC).", "phonopy, phonon density of states from given force constants (9 atoms): 2 s on 4 vCPUs (AMD EPYC).", "Together these used 1.9 vCPU-hours."]}}